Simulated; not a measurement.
{"formula": "Mg3Au2Sn", "space_group": "P4/mmm", "property": "surface energy and work function", "of": {"face": "(0 0 1)", "terminations": ["Mg, with Au at 1.63 Å, Mg at 3.27 Å and Au at 4.91 Å beneath it as cut", "Sn, with Mg at 2.25 Å beneath it as cut"]}, "method": {"name": "r²SCAN on a slab", "program": "dft", "known_error": "In our r²SCAN tests, work functions were 0.2 eV too low on average and up to 0.7 (37 faces of 16 crystals), and five elements' mean surface energies within 21% of measurement; compounds' are untested."}, "notes": ["The surface stress is rough: in our test on one face of a metal, it went from 0.8 to 1.9 N/m with the mesh and the thickness.", "The cut breaks 37.7 Mg–Sn (3.22 Å) bonds per nm², for the two new faces together.", "The slab's two sides differ, so its energy and stress are their means, and any pair of numbers is in the order of the terminations.", "The slab is bare and stoichiometric. A learned potential (PET-OMat) chose its cut and starting positions, from which r²SCAN relaxed it, with its middle held. A reconstruction may have been missed, and no other thickness was tried.", "The values leave out spin–orbit coupling."], "structure": {"cell": {"a": 3.258, "c": 11.04}, "sites": [["Mg", "1a", 0, 0, 0], ["Mg", "2g", 0, 0, 0.2961], ["Au", "2h", 0.5, 0.5, 0.1483], ["Sn", "1d", 0.5, 0.5, 0.5]], "relaxed_in": "r²SCAN", "starting_structure": "a calculated one, made by putting other elements into a structure from the Materials Project or the Crystallography Open Database and relaxing it with the learned potential PET-OMat", "slab": {"atoms": 6, "thickness_A": 11.0, "surface_cell": {"a": 3.26, "b": 3.26, "gamma": 90.0}}}, "values": {"mean_surface_energy_J_per_m2": 0.64, "work_function_eV": [3.2, 4.38], "mean_tensile_surface_stress_averaged_over_directions_N_per_m": 0.1, "outer_atoms_move_out_from_slab_middle_A": [{"Mg": -0.12}, {"Sn": -0.13}]}, "ground_state": {"method": "r²SCAN", "program": "dft", "energy_above_hull_meV_per_atom": 56, "magnetic_order": "none"}, "notes_on_the_results": {"notes": ["Another cut of this face gives 0.7 J/m²."]}, "run_times": {"this_property": ["The learned potential PET-OMat, first guess at the structure, which DFT may not use (6 atoms): 10 s on 4 vCPUs (AMD EPYC).", "The learned potential PET-OMat, screening and relaxations of candidate slabs, 3 runs (at most 112 atoms): from 45 s (1 face) to 2.3 min (14 faces) on 16 vCPUs, summing to 4.0 min.", "r²SCAN relaxation in a fixed cell (6 atoms, 144 k-points, cell with vacuum, 5 steps): 33 s on 4 vCPUs (Intel Xeon).", "r²SCAN relaxation in a fixed cell, 5 runs (cell with vacuum): from 10 s (12 atoms, 72 k-points, 3 steps) to 3.2 min (60 atoms, 24 k-points, 6 steps) on 16 vCPUs, summing to 6.2 min.", "r²SCAN single point, 4 runs (6 atoms): from 27 s (1,734 k-points) to 67 s (1,785 k-points) on 4 vCPUs (Intel Xeon), summing to 2.7 min.", "r²SCAN single point, 7 runs: from 10 s (12 atoms, 918 k-points) to 91 s (30 atoms, 85 k-points, cell with vacuum) on 16 vCPUs, summing to 5.6 min.", "Together these used 4.4 vCPU-hours.", "These runs were for 6 cuts of its faces together."]}}